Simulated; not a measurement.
{"material": "amorphous Sb₂₂Si₁₁Te₅₈.₃S₈.₇", "family": "chalcogenide glasses", "design": {"Ge": 0, "As": 0, "Sb": 22, "Si": 11, "Ga": 0, "chalcogens": {"Te": 87, "S": 13}}, "nominal_atomic_percent": {"Sb": 22, "Si": 11, "Te": 58.29, "S": 8.71}, "method": "A learned potential (a NEP fitted to r²SCAN-D3) cooled 16 melts of about 400 atoms from 1400 K at 0.5 K/ps in LAMMPS. The melts were cooled under 0.1 GPa, which was then released. The densities and neighbours are the potential's, at 300 K, over the 16 that stayed amorphous. The mean coordination counts an atom's neighbours, which lie within 1.18 times the sum of the covalent radii. The neighbours are counted in the same way. The rest are means over small cells, which the potential quenched faster. r²SCAN-D3 in the DFT code relaxed the atoms without spin, in a cell whose volume the potential had set, and HSE06 was run on the result. A gap lies between a cell's highest filled and lowest empty levels at Γ. The gap without tail states leaves about four orbitals per hundred atoms out of each band. The formation energy is from the elements' crystals, with no correction. The quench is many orders of magnitude faster than any real melt's, and the glass has no hydrogen or pores, so a deposited film may be denser or lighter. This composition may crystallise or unmix when it is really melted. In tests r²SCAN-D3 lowered the potential's resting cells by 20 to 75 meV/atom, so the potential's structures are approximate. No glass with Sb and without Ge was compared with measurements. In such selenides this potential has given Sb four Se at 2.72 Å, where measured Ge–Ga–Sb–Se glasses have three at 2.58 Å, so this network may be its artefact.", "check_against_measurements": {"summary": "This method's density was compared with 44 bulk chalcogenide glasses. It was 5% low on average and 12% low at worst, and a change between any two was off by 4.4% (root mean square). Between like glasses of one series it did no better than keeping the volume of an atom constant. The error follows the composition, for a reason that is unchecked. Ge–As–Se glasses with at most 25% Ge and at least 60% Se were 6 to 10% too light and GeS₂ 12%, while selenides with 33 to 40% Ge were within 2%, glasses with Ga within about 3%, and tellurides 0 to 5% too light. The number density is the same quantity over the known mean mass, so it has the same errors. No deposited film was compared, and nor was any gap, formation energy or coordination number.", "properties": {"density": {"bar": "met", "least_change_taken_as_resolved": "13%"}, "number density": {"bar": "met", "least_change_taken_as_resolved": "13%"}}}, "density_g_per_cm3": {"mean": 5.124, "standard_error": 0.01}, "atoms_per_nm3": {"mean": 28.828, "standard_error": 0.054}, "mean_coordination": {"mean": 2.791, "standard_error": 0.011}, "formation_energy_ev_per_atom": {"mean": -0.066, "standard_error": 0.004}, "r2scan_gap_ev": {"mean": 0.761, "standard_error": 0.045}, "r2scan_gap_without_tail_states_ev": {"mean": 1.188, "standard_error": 0.023}, "hse06_gap_ev": {"mean": 1.074, "standard_error": 0.052}, "hse06_gap_without_tail_states_ev": {"mean": 1.526, "standard_error": 0.025}, "each_glass_density_g_per_cm3": [5.104, 5.203, 5.158, 5.159, 5.07, 5.149, 5.137, 5.082, 5.062, 5.129, 5.072, 5.138, 5.117, 5.151, 5.144, 5.113], "neighbours": {"Sb": {"Sb": {"number": 0.033, "distance_angstrom": 2.979}, "Si": {"number": 0.013, "distance_angstrom": 2.654}, "S": {"number": 0.077, "distance_angstrom": 2.538}, "Te": {"number": 3.592, "distance_angstrom": 2.96}}, "Si": {"Sb": {"number": 0.027, "distance_angstrom": 2.654}, "Si": {"number": 0.122, "distance_angstrom": 2.362}, "S": {"number": 1.43, "distance_angstrom": 2.154}, "Te": {"number": 2.42, "distance_angstrom": 2.542}}, "S": {"Sb": {"number": 0.194, "distance_angstrom": 2.538}, "Si": {"number": 1.805, "distance_angstrom": 2.154}}, "Te": {"Sb": {"number": 1.356, "distance_angstrom": 2.96}, "Si": {"number": 0.457, "distance_angstrom": 2.542}, "Te": {"number": 0.521, "distance_angstrom": 2.925}}}, "small_cells": {"asked": 6, "relaxed": 6, "with_hse06": 6, "whose_relaxation_ended_early": 0, "with_crystalline_order": 0}, "run_times": ["a learned potential's quench at 0.5 K/ps in LAMMPS, 4 melts to a run, 4 runs (400 to 401 atoms): 6,726 to 6,782 s each on 4 vCPUs (AMD EPYC).", "a learned potential's quench of 6 small cells in LAMMPS (81 atoms): 266 s on 4 vCPUs (AMD EPYC).", "r²SCAN-D3 relaxation, 6 runs (81 to 82 atoms): 93 to 525 s each on 16 vCPUs (AMD EPYC, Intel Xeon).", "r²SCAN-D3 single point, 6 runs (81 to 82 atoms): 10 to 23 s each on 16 vCPUs (AMD EPYC, Intel Xeon).", "HSE06 single point, 6 runs (81 to 82 atoms): 46 to 59 s each on 16 vCPUs (AMD EPYC, Intel Xeon)."]}